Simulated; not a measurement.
{"molecule": "SiMeI", "what": "The cross section and rate for the ionisation of iodo(methyl)silicon by electrons, with its polarisability, in the gas", "formula": "CH3ISi", "ligands": {"Me": "methyl"}, "about": "Each species is calculated as one molecule in vacuum, in its lowest form found. Molecules are chosen to fill series, and some have never been made.", "series": ["The ions of MMeI, in the gas", "The ions of SiIX, in the gas", "The ions of SiMeX, in the gas", "The ions of SiMeₙI, in the gas", "The ions of SiMe₂₋ₙIₙ, in the gas", "The ions of SiMeIₙ, in the gas"], "method": {"structure": "The lowest form found of the neutral, a singlet, from starts that the learned potential OrbMol-v2 proposed. It was relaxed in ωB97X-D3(BJ), in PySCF.", "cross_section": "The binary-encounter-Bethe (BEB) model of Kim and Rudd (Phys. Rev. A 50, 3954), a formula with no fitted constant, on the binding and kinetic energies of Hartree–Fock orbitals from PySCF 2.15.1. Those are in def2-TZVP. The level with the largest share (94%) of the orbital that ωB97X-D3(BJ)'s ion lacks is moved to ωB97M-V's vertical ionisation energy, as is any that lies above that, and the others keep Hartree–Fock's energies, which are often too deep. The rates depend strongly on those levels, so they're rougher than the peak. It's the total over all the ions that a collision gives, but leaves out excitation followed by autoionisation. Orbitals of like energies are listed together. Atoms beyond Ne have that basis uncontracted, and SBKJC core potentials, after Huo and Kim (Chem. Phys. Lett. 319, 576). Ionisation from those cores is left out.", "on_G₀W₀'s_levels": "The same sum, on ωB97X-D3(BJ)'s orbitals in that basis, with their binding energies from PySCF's G₀W₀ (density-fitted, by analytic continuation), and with no level moved. Each estimates a band of the photoelectron spectrum, without spin–orbit coupling, though beyond about 20 eV a real band often breaks up into satellites. Levels that DFT puts deeper than 40 eV only keep DFT's energies, and are marked so. A level's make-up is Löwdin's, in the free atoms' orbitals.", "dipole_and_polarisability": "ωB97M-V without its VV10 term, in PySCF, with all electrons in x2c-TZVPPall and diffuse functions. The polarisability is the electronic part alone, from the dipole in small static fields."}, "checks_against_measurements": ["On 13 measured peak cross sections of main-group molecules (etchants, CO2 and halides of Si, Ga, Ge and Sn), BEB on Hartree–Fock's levels is off by a mean of 1.54 Å² (20.6%), and it misses the limits that were set beforehand (20% in values, 50% in their differences, and 85% of those with the right sign). Its mean signed error is -9.8%, and its largest is 3.71 Å². Its differences between related molecules are 38% off, and 10 of the 11 that are clearly not zero have the right sign. On those 13, BEB on G₀W₀'s levels is off by 22.7%, and misses the limits too. On 7 more (alcohols, oxides of nitrogen and C2H2), which are too few to judge, the two are off by 12.5% and 20.6%, or 16.1% and 19.5% with a rough value for SiMe4.", "The rates, and the cross sections away from the peak, aren't checked.", "On 240 measured photoelectron bands up to 20 eV, of 50 small closed-shell molecules with no metal (matched in order), G₀W₀ is off by a mean of 0.24 eV (1.6%) and at most 1.0 eV, which passes the limit of 3% that was set beforehand. On 58 measured first bands of closed shells, many with heavy atoms, G₀W₀ is off by a mean of 0.15 eV (1.3%) and at most 0.5 eV, which passes the limit of 3% that was set beforehand. Radicals' aren't checked.", "On 16 measured polarisabilities (of hydrides, halides, three metallocenes and OsO4), ωB97M-V is off by a mean of 0.31 Å³ (3.6%), which passes the limit of 6% that was set beforehand, as do its trends. It had no case like this one, so this counts as unchecked."], "vertical_ionisation_energy_eV": {"ωB97M-V": 8.65, "PBE0-D3(BJ)": 8.47, "r²SCAN-D4": 8.36, "B2GP-PLYP-D3(BJ)": 8.52, "CCSD(T)": 8.66}, "Hartree–Fock_orbitals_[binding_eV,kinetic_eV,electrons]": [[8.8, 15.3, 2, "moved to the ionisation energy"], [10.3, 13.1, 4], [12.1, 18.9, 2], [15.6, 24.7, 4], [16.7, 15.1, 2], [24.2, 12.0, 2], [26.3, 29.2, 2], [305.3, 435.9, 2]], "BEB_cross_section_Å²": {"10 eV": 0.382, "12 eV": 1.56, "15 eV": 3.58, "20 eV": 6.53, "30 eV": 9.97, "50 eV": 12.0, "70 eV": 11.8, "100 eV": 10.9, "200 eV": 7.95, "500 eV": 4.38, "1000 eV": 2.59}, "its_peak": {"eV": 56, "Å²": 12.0}, "BEB_rate_coefficient_for_Maxwellian_electrons_m³_per_s": {"kT = 2 eV": {"value": 7.4e-16, "with_the_methods'_highest_and_lowest_ionisation_energies": [7.3e-16, 8.3e-16]}, "kT = 3 eV": {"value": 4.8e-15, "with_the_methods'_highest_and_lowest_ionisation_energies": [4.8e-15, 5.2e-15]}, "kT = 5 eV": {"value": 2.5e-14, "with_the_methods'_highest_and_lowest_ionisation_energies": [2.5e-14, 2.7e-14]}, "kT = 10 eV": {"value": 1.1e-13, "with_the_methods'_highest_and_lowest_ionisation_energies": [1.1e-13, 1.1e-13]}}, "on_G₀W₀'s_levels": {"G₀W₀_levels_[binding_eV,kinetic_eV,electrons,make-up]": [[8.8, 16.5, 2, "33% I 5p, 32% Si 3p"], [10.0, 13.4, 4, "85% I 5p"], [11.5, 19.4, 2, "42% I 5p, 28% C 2p"], [14.7, 24.9, 4, "58% C 2p, 34% H 1s"], [15.6, 14.7, 2, "43% Si 3s, 28% C 2p"], [21.2, 16.7, 2, "66% I 5s"], [22.8, 25.1, 2, "38% C 2s, 27% H 1s"], [279.4, 435.5, 2, "99% C 1s", "DFT's"]], "BEB_cross_section_Å²": {"10 eV": 0.328, "12 eV": 1.69, "15 eV": 3.8, "20 eV": 7.03, "30 eV": 10.8, "50 eV": 12.8, "70 eV": 12.6, "100 eV": 11.6, "200 eV": 8.43, "500 eV": 4.63, "1000 eV": 2.73}, "its_peak": {"eV": 56, "Å²": 12.8}, "BEB_rate_coefficient_for_Maxwellian_electrons_m³_per_s": {"kT = 2 eV": 7.7e-16, "kT = 3 eV": 5.1e-15, "kT = 5 eV": 2.7e-14, "kT = 10 eV": 1.2e-13}, "agreement": "Its first level, at 8.76 eV, is 1% above ωB97M-V's vertical ionisation energy without its spin–orbit shift. Its peak is 7% above that on Hartree–Fock's levels, and its rate at kT = 3 eV is 6% above theirs."}, "in_ωB97M-V": {"dipole_moment_D": 1.9, "mean_polarisability_Å³": 12.2}, "atoms_in_ωB97X-D3(BJ)_Å": "Si 0.000 0.000 0.000; C -1.197 1.182 0.857; H -0.639 1.963 1.386; H -1.792 0.653 1.610; H -1.870 1.653 0.135; I 1.187 -0.793 2.002", "run_times": ["ωB97X-D3(BJ) relaxations of a neutral species, with its vibrations, and its single points in four functionals and with spin–orbit coupling, and its ions at that structure, its Hartree–Fock orbitals and its dipole in small fields, in PySCF (6 atoms): 374 s on 4 vCPUs (AMD EPYC).", "ωB97X-D3(BJ) single points of a neutral and its cation, with the neutral's Hartree–Fock orbitals and G0W0 levels, in PySCF (6 atoms): 39 s on 4 vCPUs (AMD EPYC)."]}